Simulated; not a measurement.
{"formula": "PrOs2", "space_group": "P6_3/mmc", "property": "plasma frequency and Fermi velocity", "method": {"name": "r²SCAN", "program": "Our DFT code and BoltzTraP2 26.3.1", "known_error": "In our tests on 28 metals, its plasma frequencies missed the measured ones by 13% in the median and were mostly too high, most of all in the magnets Fe and FeSn, at 1.7 and 2.6 times the measured."}, "notes": ["BoltzTraP2 interpolated the bands from 76 irreducible k-points. The sums over the Fermi surface are at 300 K, without spin–orbit coupling. The plasma frequency is Drude's, unscreened. All electrons are taken to have one mean free path λ, which isn't calculated. Correlations that make electrons heavier are left out.", "The remaining notes are on the crystal's structure and ground state.", "Pr is calculated as trivalent, with its 4f electrons held in the core, so their moment and levels are left out. Its PAW file is pslibrary's, regenerated with an added f projector that was set by agreement with VASP.", "The ground state's values with spin–orbit coupling are our DFT code's without it, plus the changes that VASP finds in r²SCAN, since our DFT code can't add it with our PAW files that hold 4f electrons in the core."], "caution": "The crystal's structure or ground state is in some doubt; see the notes after the results.", "structure": {"cell": {"a": 5.345, "c": 9.202}, "sites": [["Pr", "4f", "1/3", "2/3", 0.0647], ["Os", "2a", 0, 0, 0], ["Os", "6h", 0.8308, 0.6616, 0.25]], "relaxed_in": "r²SCAN", "starting_structure": "a calculated one from the Materials Project"}, "values": {"plasma_frequency_eV": 3.81, "rms_fermi_velocity_1e5_m_per_s": 3.24, "resistivity_times_mean_free_path_1e-16_ohm_m2": 11.8, "lowest_plasma_frequency_eV": 3.76, "highest_plasma_frequency_eV": 3.84, "resistivity_times_mean_free_path_along_best_axis_1e-16_ohm_m2": 11.4, "resistivity_times_mean_free_path_along_worst_axis_1e-16_ohm_m2": 12.0}, "ground_state": {"method": "r²SCAN", "program": "our DFT code", "energy_above_hull_meV_per_atom": 9, "magnetic_order_without_4f_moments": "none"}, "notes_on_the_results": {"notes": ["The plasma frequency is 3.84 eV in the ab plane and 3.76 along c, with a root mean square of 3.81. On their own k-mesh, these sums have 1.00 states per eV and atom at the Fermi level.", "The resistivity times λ is 12.0 × 10⁻¹⁶ Ω m² in the ab plane and 11.4 along c, with a harmonic mean of 11.8.", "The remaining notes are on the crystal's structure and ground state.", "Learned potentials relaxed some other structures of this formula and put them higher, and DFT didn't calculate them, so one may still be lower."]}, "run_times": {"this_property": ["Our DFT code, r²SCAN single point with band energies (12 atoms, 320 k-points, bands at 36 k-points): 23 s on 4 vCPUs (AMD EPYC).", "Our DFT code, r²SCAN single point with band energies, 2 runs (12 atoms, 320 k-points): 11 s (bands at 76 k-points) and 16 s (bands at 320 k-points) on 16 vCPUs (AMD EPYC).", "BoltzTraP2, band interpolation and Boltzmann transport, 2 runs (12 atoms, 15 bands): 6 s (36 irreducible k-points) and 6 s (76 irreducible k-points) on 4 vCPUs (AMD EPYC).", "Together these used 9.5 vCPU-minutes."]}}